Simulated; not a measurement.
{"formula": "CsSnCl3", "space_group": "Pm-3m", "property": "the gap, split-off energies, and Rashba and valley splittings of an insulator", "method": {"name": "a study of the band edges with spin–orbit coupling, starting from the crystal as relaxed in r²SCAN+rVV10", "program": "dft", "settings": {"functional": "r2SCAN"}, "run_in": "r²SCAN with spin–orbit coupling", "as_run": ["The DFT code calculated the crystal again in r²SCAN with spin–orbit coupling, self-consistently and with no atom moved."], "in_general": "The DFT code finds the band edges self-consistently with spin–orbit coupling, on the ground state's structure. A Rashba or other linear coefficient is half the slope at which the spins' branches part, from where time reversal joins them. In r²SCAN, split-off energies lie typically 5% under the measurements in Carrier and Wei (arXiv:cond-mat/0403409). One giant Rashba splitting matches Sakano's photoemission (arXiv:1205.3005). The gaps are too narrow. The DFT code gives the levels and spins. Our own scripts take their differences and slopes, and take the crystal field out of a split-off energy by Hopfield's model."}, "notes": ["The DFT code calculated the crystal again in r²SCAN with spin–orbit coupling, self-consistently and with no atom moved.", "The crystal has an inversion, which with time reversal keeps every level twofold, so no band's spins are split."], "structure": {"cell": {"a": 5.521}, "sites": [["Cs", "1a", 0, 0, 0], ["Sn", "1b", 0.5, 0.5, 0.5], ["Cl", "3c", 0, 0.5, 0.5]], "relaxed_in": "r²SCAN+rVV10", "starting_structure": "a calculated one from the Materials Project"}, "values": {"band_gap_with_spin–orbit_coupling_in_r²SCAN_in_eV": 0.49, "split-off_energy_of_the_valence_edge_in_r²SCAN_in_eV": null, "spin_splitting_at_the_valence_edge_in_r²SCAN_in_meV": 0, "linear_coefficient_of_the_valence_edge's_spin_splitting_in_r²SCAN_in_eV_Å": 0, "share_of_Rashba's_pattern_in_the_valence_edge's_spins_in_r²SCAN_in_%": 0, "share_of_the_valence_edge's_spins_on_one_axis_in_r²SCAN_in_%": null, "overall_share_of_the_valence_edge's_spins_on_one_axis_in_r²SCAN_in_%": null, "split-off_energy_of_the_conduction_edge_in_r²SCAN_in_eV": 0.505, "spin_splitting_at_the_conduction_edge_in_r²SCAN_in_meV": 0, "linear_coefficient_of_the_conduction_edge's_spin_splitting_in_r²SCAN_in_eV_Å": 0, "share_of_Rashba's_pattern_in_the_conduction_edge's_spins_in_r²SCAN_in_%": 0, "share_of_the_conduction_edge's_spins_on_one_axis_in_r²SCAN_in_%": null, "overall_share_of_the_conduction_edge's_spins_on_one_axis_in_r²SCAN_in_%": null, "valley_splitting_of_the_valence_edge_in_r²SCAN_in_meV": 0}, "notes_on_the_results": {"notes": ["Band gap with the coupling: 0.49 eV, direct, at R, against 0.84 eV without it.", "Without the coupling, the conduction edge at R is a threefold level. With it, the edge there is twofold, counting spins, and a fourfold level lies 505 meV higher, which is the split-off energy.", "Without the coupling, the valence edge isn't a threefold level that lies clear of the other bands, so it gets no split-off energy."]}, "run_times": {"this_calculation": ["r²SCAN single point, 2 runs (5 atoms): 5 s (256 k-points) and 6 s (54 k-points) on 4 vCPUs (AMD EPYC).", "r²SCAN single point with band energies, 2 runs (5 atoms, 128 k-points): 6 s (bands at 48 k-points) and 6 s (bands at 2 k-points) on 4 vCPUs (AMD EPYC).", "r²SCAN+SOC single point with band energies (5 atoms, 5×5×5 k-mesh, with a search for the band edges over many further k-points): 6 s on 16 vCPUs (AMD EPYC).", "Together these used 3.1 vCPU-minutes."]}}